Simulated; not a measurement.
{"fragment": "SiH3SiHSiH3", "formula": "Si3H7", "covered_by": "F*, 8 in the cell, or 5.1 a nm²", "face": "IrSi(011)", "about": "Part of a network of reactions for the thermal atomic layer deposition of IrSi on itself. The slab was cut from the crystal at rev-vdW-DF2's lattice (a = 5.556, b = 3.295, c = 6.265 Å), and is 7.4 Å thick, with its lowest 50% of atoms held and Si outermost. In rev-vdW-DF2 it had the lowest surface energy, by only 1 to 3%, of 38 endings of 9 low-index faces that aren't polar, each in its smallest cell, at chemical potentials midway between those of the film's equilibria with its two neighbouring solids. In rev-vdW-DF2's tests of this slab with Cl, CO and an adatom, a finer k-mesh than the energies' moved an energy of adsorption by up to 0.03 eV (1.6%), and more held layers by 0.07 eV (4.1%), where the percentages are of those energies' mean size.", "method": "Plane-wave PAW DFT in our DFT code. rev-vdW-DF2 made the structures and vibrations, from starts that learned potentials proposed, and r²SCAN+rVV10, optB88-vdW and RPBE are single points on those structures. optB88-vdW is close kin to rev-vdW-DF2, so their agreement shows little. RPBE has no dispersion, so it binds large fragments too weakly, to the slab and to each other. A star marks what is adsorbed. Energies are electronic, with no zero-point energy unless they say so. PET-MAD ran with D3 dispersion. The slab is Ir48Si48, with its lowest 48 atoms held, in a cell of 1.57 nm² by 25 Å, with a dipole correction. Its k-mesh is 2×2 shifted for structures and 2×2 shifted for energies, which are extrapolated from a Gaussian smearing of 0.2 eV. Each energy had a search for lower electronic states. rev-vdW-DF2's also tested for a magnet, and the other methods have spin only where it found one. In a bond or a structure the slab's atoms are marked (s) and the layer's (l), and z is from the slab's highest atom under the layer alone. Atoms count as bonded within 1.22 times the sum of their covalent radii plus 0.1 Å, and hollows of different stacking aren't told apart. Wavenumbers are with the slab held still, so by the reduced mass the stretch of a bond to one of its atoms is too low, by up to about half where that atom is much the lighter. The layer is held still too, so the stretch of a heavy atom's bond to one of its light atoms can be several times too low. The layer's copies are spectators, and whatever the equation names is added to them. Every structure has that same count, which stay whole on the slab but are arranged anew, and its energy is taken against the layer alone, as its own search arranged it, which needn't be the lowest way. What is added can squeeze the spectators into the rest of a small cell, which can cost more than on a wide face at this coverage. Only a metal atom that is added, bare or in a complex, may bond to spectators, and not if one of its ligands is their like. Any other bond to one counts as another species, and so as another step. Whether such a layer would form, or last at a process's temperature, isn't tested here.", "the_layer_alone_in_rev-vdW-DF2": {"copies_by_their_bonds": {"F to 1 Si": 8}}, "known_errors": ["Against 9 binding energies of H, O and small molecules on Ru, Rh and Ir, derived from measurements, the mean absolute error was 0.33 eV (29% of the mean size) in rev-vdW-DF2, 0.49 (43%) in r²SCAN+rVV10, 0.33 (29%) in optB88-vdW and 0.29 (25%) in RPBE. In rev-vdW-DF2, all of them were too strong. RPBE's error is mostly that of NH₃ and two alkanes, which it binds too weakly or not at all. In rev-vdW-DF2, 7 differences between them of over 0.2 eV (0.61 on average) were 25% off, and 100% had the right sign. So rev-vdW-DF2 missed our pass mark (0.2 eV and 25%, with differences under 50% off and 85% right in sign). Trends between faces are barely tested. No measured case had a halogen, a precursor or a large ligand, or was on Mo or a compound.", "That check is of clean faces. Among spectators only two values were checked, water's binding among O on Ru and CO's barrier to burning among O on Rh (with 0.44 of a layer, against the measured 0.5), and the mean absolute error was 0.18 eV (20% of the mean size) in rev-vdW-DF2, 0.33 (37%) in r²SCAN+rVV10, 0.18 (21%) in optB88-vdW and 0.27 (30%) in RPBE. These are too few for a pass.", "A lower arrangement may exist. A fragment that is no step's reactant has seldom had such a start.", "Of 161 random states and tops on covered faces, a search twice as long from another seed found one lower by over 0.1 eV for 29 (18%), by 1.12 eV at most, and only a higher one for 25. It found one for 1 of the 2 that had none.", "In 14 random cases with no spin in the narrower cells, VASP's r²SCAN+rVV10 gave the saddles' heights over their two ends within 0.008 eV of this program's on average (1.0% of their mean size), and 0.04 eV at worst."], "search": "The learned potential PET-MAD relaxed 64 starts, and then 32 changes to the lowest. Some were set aside, as it broke up (8 starts); it bonded to a spectator (7 starts); one of the slab's atoms left its site (6 starts); a spectator rose out of contact with the slab (4 starts). Another learned potential relaxed the lowest again. DFT relaxed 3 of the proposed structures.", "reaction": "3 SiH4(g) → SiH3SiHSiH3* + 2.5 H2(g)", "its_energy_eV": {"covered": {"rev-vdW-DF2": -2.1, "r²SCAN+rVV10": -2.56, "optB88-vdW": -1.74, "RPBE": -0.55, "range": "2.01 eV, 116% of their mean size (0.82 eV without RPBE)", "signs": "agree"}, "clean": {"rev-vdW-DF2": -2.16, "r²SCAN+rVV10": -2.48, "optB88-vdW": -1.96, "RPBE": -1.03}}, "rise_from_the_clean_face_eV": {"rev-vdW-DF2": 0.06, "r²SCAN+rVV10": -0.09, "optB88-vdW": 0.22, "RPBE": 0.49, "range": "0.58 eV, 270% of their mean size (0.31 eV without RPBE)", "signs": "differ"}, "in_rev-vdW-DF2": {"bonded": "Si to 1 Ir; H to 1 Ir (×2); Si to 2 Ir and 1 Si", "bonded_on_the_clean_face": "Si to 1 Ir and 1 Si; H to 1 Si; Si to 2 Ir and 1 Si", "bonds_to_the_slab_Å": {"Si1–Ir(s)": [2.61], "H3–Ir(s)": [1.63], "Si5–Ir(s)": [2.35, 2.5], "Si5–Si(s)": [2.93], "H6–Ir(s)": [1.62]}, "own_bonds_Å": {"Si1–H2": 1.49, "Si1–H3": 1.79, "Si1–H4": 1.5, "Si1–Si5": 2.34, "Si5–Si7": 2.37, "Si7–H8": 1.49, "Si7–H9": 1.49, "Si7–H10": 1.49}, "bader_charge_e": 1.06, "bader_charges_e": {"Si1": 1.69, "Si5": 0.63, "Si7": 2.19}, "work_function_eV": {"the_layer_alone": 6.68, "with_it": 5.98}, "wavenumbers_cm-1": "69 83 106 146 191 192 223 241 302 420 432 456 479 497 513 600 665 759 802 897 905 912 1016 1973 1976 2111 2161 2172 2183 2193", "to_the_nearest_spectators_Å": ["H3–F(l) 2.14", "Si5–F(l) 2.88", "H2–F(l) 3.04"], "structure_Å": "Si1 0.00 0.00 1.56; H2 1.39 0.26 2.02; H3 -0.28 1.58 0.77; H4 -0.93 0.53 2.62; Si5 -0.84 -2.14 1.13; H6 -2.60 -1.42 0.92; Si7 -1.56 -3.40 3.00; H8 -2.31 -4.59 2.53; H9 -0.31 -3.77 3.72; H10 -2.40 -2.50 3.84; Ir(s) -0.69 1.07 -0.72; Ir(s) -2.38 -1.37 -0.68; Ir(s) -0.32 -3.34 -0.83; Si(s) 1.85 -2.23 -0.02; F(l) -0.36 3.57 1.57; F(l) 1.99 -2.35 1.60; F(l) 4.40 0.43 1.58"}, "doubts": ["Some of these results are doubtful; see the notes after them."], "notes_on_the_results": {"doubts": ["SiH3SiHSiH3* is 0.80 eV higher in rev-vdW-DF2 in the lowest pose found with no bond past the usual limit.", "In rev-vdW-DF2 1 of 3 starts of SiH3SiHSiH3* didn't stay as they were. The lowest of those became SiH3SiHSiH2* + H*, 0.06 eV below the given state, which may be short-lived.", "In rev-vdW-DF2 1 of 4 starts of SiH3SiHSiH3* on the clean face didn't stay as they were. The lowest of those became SiH3SiHSiH2* + H*, 0.59 eV above the given state, which may be short-lived."]}, "run_times": ["a search for a fragment's layers with the learned potential PET-MAD (120 atoms): 2,787 s on 16 vCPUs (AMD EPYC).", "anneals by molecular dynamics, and relaxations with a learned potential, and not DFT (104 atoms): 129 s on one shared H100.", "relaxations with a learned potential, and not DFT, 2 runs (104 to 114 atoms): 1 to 2 s each on one shared H100.", "rev-vdW-DF2 relaxation of a slab in our DFT code, 5 runs (104 to 114 atoms): 118 to 577 s each on 16 vCPUs (AMD EPYC, Intel Xeon).", "rev-vdW-DF2 single point on a slab in our DFT code, with a search for lower electronic states, 4 runs (104 to 114 atoms): 55 to 395 s each on 16 vCPUs (AMD EPYC, Intel Xeon).", "a search for a fragment's poses with the learned potential PET-MAD (106 atoms): 420 s on 16 vCPUs (AMD EPYC).", "a search for a fragment's poses among spectators with the learned potential PET-MAD (114 atoms): 797 s on 16 vCPUs (AMD EPYC).", "r²SCAN+rVV10 single point on a slab in our DFT code, with a search for lower electronic states, 2 runs (104 to 114 atoms): 172 to 221 s each on 16 vCPUs (AMD EPYC, Intel Xeon).", "optB88-vdW single point on a slab in our DFT code, with a search for lower electronic states, 2 runs (104 to 114 atoms): 34 to 58 s each on 16 vCPUs (AMD EPYC).", "RPBE single point on a slab in our DFT code, with a search for lower electronic states, 2 runs (104 to 114 atoms): 27 to 82 s each on 16 vCPUs (AMD EPYC, Intel Xeon).", "rev-vdW-DF2 force constants of an adsorbate by finite differences in our DFT code, 2 runs (114 atoms): 530 to 723 s each on 16 vCPUs (AMD EPYC)."]}